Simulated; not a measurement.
{"formula": "Zn5SeS4", "space_group": "I-4m2", "property": "surface energy and band edges", "of": {"face": "(1 0 1)", "terminations": ["Zn, with S at 0.19 Å, Zn at 0.75 Å, S at 0.93 Å and Zn at 1.49 Å beneath it as cut", "S, with Zn at 0.19 Å, S at 0.75 Å, Zn at 0.93 Å and Se at 1.51 Å beneath it as cut"]}, "method": {"name": "r²SCAN on a slab", "program": "dft"}, "notes": ["The cut breaks 7.6 Zn–S (2.34 Å) and 1.9 Zn–Se (2.43 Å) bonds per nm², for the two new faces together.", "The slab's two sides differ, so its energy and stress are their means, and any pair of numbers is in the order of the terminations.", "The slab is bare and stoichiometric. A learned potential (PET-OMat) chose its cut.", "The remaining notes are on the crystal's structure and ground state.", "The gap in r²SCAN is typically 20 to 30% too narrow, by our tests."], "caution": "Some of these results are doubtful; see the notes after them.", "values": {"mean_surface_energy_J_per_m2": null, "ionisation_energy_eV": null, "electron_affinity_eV": null}, "structure": {"cell": {"a": 3.851, "c": 27.201}, "sites": [["Zn", "2a", 0, 0, 0], ["Zn", "4e", 0, 0, 0.1957], ["Zn", "4e", 0, 0, 0.4022], ["Se", "2c", 0, 0.5, 0.25], ["S", "4f", 0, 0.5, 0.0489], ["S", "4f", 0, 0.5, 0.6468]], "relaxed_in": "r²SCAN", "starting_structure": "a calculated one from the Materials Project", "slab": {"atoms": 50, "thickness_A": 19.1, "surface_cell": {"a": 3.85, "b": 13.87, "gamma": 98.0}}}, "ground_state": {"method": "r²SCAN", "program": "dft", "energy_above_hull_meV_per_atom": 6, "magnetic_order": "none"}, "notes_on_the_results": {"notes": ["As cut, the slab has an electric field inside, from a polar cut or from charge that passes between its sides, and it wasn't relaxed. Another termination of this face needn't have one. Such a field tilts a slab's levels, and makes its energy depend on its thickness. So its figures are unreliable, and none is given as a value."], "on_the_method": {"known_error": "None applies, since it gives no value."}}, "run_times": {"this_property": ["The learned potential PET-OMat, first guess at the structure, which DFT may not use (10 atoms): 7 s on 4 vCPUs (AMD EPYC).", "The learned potential PET-OMat, screening and relaxations of candidate slabs, 4 runs (at most 128 atoms): from 34 s (1 face) to 5.9 min (14 faces) on 16 vCPUs, summing to 8.2 min.", "r²SCAN relaxation in a fixed cell, 9 runs (cell with vacuum): from 9 s (20 atoms, 9 k-points, 3 steps) to 79 s (90 atoms, 5 k-points, 5 steps) on 16 vCPUs (AMD EPYC), summing to 5.0 min.", "r²SCAN relaxation in a fixed cell (20 atoms, 9 k-points, cell with vacuum, 3 steps): 20 s on 4 vCPUs (AMD EPYC).", "r²SCAN single point, 16 runs: from 16 s (40 atoms, 16 k-points, cell with vacuum) to 5.1 min (50 atoms, 60 k-points, cell with vacuum) on 16 vCPUs (AMD EPYC), summing to 17 min.", "r²SCAN single point, 10 runs: from 12 s (20 atoms, 9 k-points, cell with vacuum) to 35 s (20 atoms, 16 k-points, cell with vacuum) on 4 vCPUs (AMD EPYC), summing to 4.0 min.", "r²SCAN single point with band energies, 5 runs (cell with vacuum): from 53 s (40 atoms, 16 k-points, bands at 28 k-points) to 3.5 min (90 atoms, 6 k-points, bands at 15 k-points) on 16 vCPUs (AMD EPYC), summing to 9.8 min.", "r²SCAN single point with band energies (10 atoms, 49 k-points, bands at 1 k-point): 9 s on 4 vCPUs (AMD EPYC).", "HSE06 single point (10 atoms, 49 k-points): 15 s on 16 vCPUs (AMD EPYC).", "HSE06 single point, 5 runs (cell with vacuum): from 1.9 min (20 atoms, 9 k-points) to 67 min (60 atoms, 3 k-points) on 16 vCPUs (AMD EPYC), summing to 2.0 h.", "Together these used 43 vCPU-hours.", "These runs were for 7 cuts of its faces together."]}}